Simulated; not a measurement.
{"formula": "NpPd2Si2", "space_group": "I4/mmm", "property": "plasma frequency and Fermi velocity", "method": {"name": "r²SCAN", "program": "The DFT code and BoltzTraP2 26.3.1", "known_error": "In our tests on 28 metals, its plasma frequencies missed the measured ones by 13% in the median and were mostly too high, most of all in the magnets Fe and FeSn, at 1.7 and 2.6 times the measured."}, "notes": ["BoltzTraP2 interpolated the bands from 2480 irreducible k-points. The sums over the Fermi surface are at 300 K, without spin–orbit coupling, averaged over magnetic domains. The plasma frequency is Drude's, unscreened. All electrons are taken to have one mean free path λ, which isn't calculated. Correlations that make electrons heavier are left out.", "In reality an actinide's 5f bands are much changed by spin–orbit coupling and by correlation, which are left out, so these figures are only a rough guide wherever those bands reach the Fermi level.", "These are the figures of the magnetic order that is given, and can change much with that order.", "The remaining notes are on the crystal's structure and ground state.", "A partly filled 5f shell has several states in r²SCAN, and a calculation can end in one that is up to 0.1 eV per atom above the lowest, with another gap and another ranking of the magnetic orders. In our tests, r²SCAN's volumes for metals with moments on uranium, plutonium or americium ran from 6% too small to 15% too large.", "The ground state's moments on neptunium are the spins alone, without the orbital moments that spin–orbit coupling brings. The real moments on neptunium, and their order, may be quite different, and in many such metals they vanish.", "DFT can miss strong correlation in the 5f bands of neptunium, so the real states at the Fermi level may be quite different.", "r²SCAN can give a metal moments that are too large, or that the real one lacks, and can choose the wrong order."], "caution": "The crystal's structure or ground state is in some doubt; see the notes after the results.", "structure": {"cell": {"a": 4.161, "c": 10.06}, "sites": [["Np", "2a", 0, 0, 0], ["Pd", "4d", 0, 0.5, 0.25], ["Si", "4e", 0, 0, 0.3836]], "relaxed_in": "r²SCAN", "starting_structure": "a calculated one from the Materials Project"}, "values": {"plasma_frequency_eV": 4.02, "rms_fermi_velocity_1e5_m_per_s": 4.42, "resistivity_times_mean_free_path_1e-16_ohm_m2": 14.1, "lowest_plasma_frequency_eV": 3.66, "highest_plasma_frequency_eV": 4.67, "resistivity_times_mean_free_path_along_best_axis_1e-16_ohm_m2": 10.8, "resistivity_times_mean_free_path_along_worst_axis_1e-16_ohm_m2": 16.7}, "ground_state": {"method": "r²SCAN", "program": "dft", "energy_above_hull_meV_per_atom": 0, "magnetic_order": "antiferromagnetic"}, "notes_on_the_results": {"notes": ["The plasma frequency is 3.66 eV in the ab plane and 4.67 along c, with a root mean square of 4.02.", "The resistivity times λ is 16.7 × 10⁻¹⁶ Ω m² in the ab plane and 10.8 along c, with a harmonic mean of 14.1.", "The remaining notes are on the crystal's structure and ground state.", "Learned potentials relaxed some other structures of this formula and put them higher, and DFT didn't calculate them, so one may still be lower.", "In its magnetic order, a distortion strains the crystal by up to 0.7%, which is averaged out in the structure that is given."]}, "run_times": {"this_property": ["r²SCAN single point with band energies, 11 runs (10 atoms, 525 k-points, spin-polarised): from 4.3 min to 7.0 min (both of those: bands at 620 k-points) on 16 vCPUs (AMD EPYC), summing to 65 min.", "BoltzTraP2, band interpolation and Boltzmann transport, 4 runs (10 atoms, 14 bands): from 7 s (134 irreducible k-points) to 31 s (2,480 irreducible k-points) on 4 vCPUs, summing to 57 s.", "Together these used 17 vCPU-hours."]}}